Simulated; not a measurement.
{"material": "amorphous Sn₅₈Zn₄₂ oxide", "family": "amorphous oxide semiconductors", "design": {"base": "Zn", "second": "Sn", "second_percent": 58, "third": null, "third_percent": 0, "fourth": null, "fourth_percent": 0}, "nominal_atomic_percent": {"O": 61.24, "Sn": 22.48, "Zn": 16.28}, "method": "One cell of this glass, which learned potentials quenched from the melt and DFT then relaxed. One cell's values scatter about the glass's. Springs kept the hot anions from pairing. So fast a quench leaves more disorder than a real glass has, and the composition may really crystallise or unmix. VASP then calculated the cells in r²SCAN+rVV10 at one k-point, without spin. A cell counts as relaxed if no force is over 0.15 eV/Å. A learned potential proposes how the ions follow a strain or a field, and directions in which it slides are pinned. That can leave one cell's modulus a fifth too high. The moduli are Voigt's averages, an upper bound. Neighbours are counted within 1.32 times the cation's usual distance to its three nearest anions, and their means are over the cations. The mean bond length averages each kind of bond's median. The formation energy is from the elements' crystals and molecules, whose runs had their own cutoff and k-meshes, with no correction. The electrons' responses are plain r²SCAN's. ε∞ is from our DFT code, by perturbation theory on a 3×3×3 mesh, with the cells as VASP had relaxed them. The ions' part of κ is VASP's, with Born charges from a finite field at one k-point. The spectrum is VASP's, of independent electrons on a 3×3×3 mesh, with the empty bands raised by HSE06's shift. Tauc's line is fitted where α is 30,000 to 200,000 per cm, and no gap is given where it ends well below the cells' lowest transitions. The index is at 633 nm, from our DFT code's ε∞, with that spectrum's dispersion.", "check_against_measurements": {"summary": "Against measurements on dense films and bulk glasses of oxides and oxynitrides, this method's mean error, and its root-mean-square error in a change, were: density 1% low and 5% (45 cases); Young's modulus 18% low and 21% (29 cases); index 1% high and 3% (34 cases); dielectric constant κ 3% low and 37% (76 cases); Tauc gap 13% low and 23% (31 cases, and 1 with no value). Over amorphous materials of all sorts, they were 1% high and 2% for 50 bond lengths, and 1% high and 13% for 53 coordination numbers. No formation energy or thermal conductivity was compared. Those cases had ε∞ from VASP's finite field at one k-point, so the index and κ with our DFT code's ε∞ haven't been compared with measurements.", "properties": {"density": {"bar": "met", "least_change_taken_as_resolved": "12%"}, "Young's modulus": {"bar": "missed, with an error in a change of 21% (23% among films), against a bar of 11% and 64% for predicting no change", "least_change_taken_as_resolved": "26%"}, "refractive index": {"bar": "missed, with an error in a change of 4.1% among films, against a bar of 3.5% and 19% for predicting no change", "least_change_taken_as_resolved": "7%"}, "dielectric constant κ": {"bar": "missed, with an error in a change of 37% (45% among films), against a bar of 15% and 90% for predicting no change", "least_change_taken_as_resolved": "57%"}, "mean bond length": {"bar": "missed, with an error in a change of 2.7% among films, against a bar of 2% and 22% for predicting no change", "least_change_taken_as_resolved": "4%"}, "mean coordination number": {"bar": "missed, with an error in a change of 13% (15% among films), against a bar of 10% and 69% for predicting no change", "least_change_taken_as_resolved": "17%"}}}, "atoms_in_the_cell": {"O": 60, "Sn": 22, "Zn": 16}, "density_g_per_cm3": 6.479, "youngs_modulus_gpa": 120.058, "mean_coordination": 5.184, "mean_bond_length_angstrom": 2.035, "formation_energy_ev_per_atom": -1.717, "static_dielectric_constant": 16.554, "refractive_index": 2.161, "bulk_modulus_gpa": 129.539, "shear_modulus_gpa": 44.614, "electronic_dielectric_constant": 4.415, "hse06_gap_between_levels_at_gamma_ev": 2.137, "failures": [], "structure_from_the_learned_potential": {"cubic_cell_side_angstrom": 10.581, "positions_angstrom": {"O": [[0.079, 1.424, 7.648], [8.967, 7.649, 7.171], [3.144, 10.31, 2.116], [5.415, 1.919, 1.001], [6.82, 8.008, 9.249], [4.742, 8.971, 4.371], [5.766, 3.882, 8.945], [9.47, 4.27, 10.339], [2.507, 8.392, 5.798], [9.646, 7.078, 9.991], [2.658, 0.288, 7.454], [5.283, 0.845, 5.897], [3.972, 6.052, 8.843], [3.381, 5.831, 6.192], [3.784, 2.395, 3.587], [7.768, 2.209, 10.486], [2.232, 3.106, 6.108], [0.044, 9.208, 8.784], [7.058, 5.119, 0.423], [5.988, 6.267, 6.599], [8.235, 7.465, 1.773], [5.962, 9.59, 2.167], [10.565, 2.224, 4.725], [5.357, 6.008, 3.738], [1.463, 3.532, 10.078], [2.36, 0.218, 4.691], [4.779, 6.934, 1.154], [8.13, 10.427, 8.386], [2.689, 8.476, 9.043], [7.898, 2.454, 7.774], [0.225, 6.0, 5.587], [8.24, 1.171, 5.582], [8.567, 9.746, 0.325], [6.414, 1.286, 3.393], [5.659, 3.824, 5.88], [1.112, 6.394, 8.319], [8.535, 4.185, 5.25], [1.545, 2.284, 2.159], [3.429, 3.36, 8.397], [1.694, 6.368, 0.584], [2.722, 7.72, 3.157], [10.552, 3.92, 7.443], [0.353, 10.416, 2.848], [4.719, 9.198, 10.551], [5.367, 0.964, 8.736], [8.506, 9.649, 3.606], [2.018, 4.709, 3.508], [6.7, 3.993, 2.903], [10.533, 9.49, 5.59], [8.178, 6.715, 4.524], [7.146, 9.312, 5.993], [9.152, 2.204, 2.301], [8.211, 5.333, 8.112], [0.07, 1.314, 0.106], [0.792, 9.07, 0.827], [4.745, 9.081, 7.469], [4.106, 4.213, 0.773], [0.045, 7.724, 3.312], [10.115, 4.973, 2.201], [2.964, 1.047, 10.197]], "Sn": [[9.578, 8.953, 1.975], [8.881, 5.888, 0.845], [1.526, 2.73, 8.11], [8.849, 8.443, 5.285], [6.821, 5.278, 5.027], [8.718, 8.606, 8.992], [4.714, 4.816, 7.397], [4.575, 2.498, 9.879], [1.917, 2.165, 4.366], [3.833, 10.149, 8.997], [3.818, 10.011, 5.916], [10.573, 3.143, 1.029], [1.536, 0.396, 1.12], [6.898, 0.71, 7.098], [5.586, 5.279, 1.833], [9.377, 2.631, 6.356], [7.229, 2.329, 1.865], [7.735, 3.831, 9.265], [9.984, 5.864, 7.422], [4.243, 8.614, 2.132], [1.042, 7.762, 9.877], [1.366, 9.038, 4.175]], "Zn": [[3.996, 7.071, 4.752], [1.392, 6.289, 2.49], [1.836, 4.947, 5.448], [9.697, 5.37, 4.113], [3.048, 3.702, 2.265], [5.427, 2.392, 4.694], [4.982, 7.351, 9.795], [6.654, 9.358, 0.394], [9.039, 0.863, 9.771], [4.628, 0.922, 2.435], [6.526, 9.924, 4.048], [6.35, 7.994, 7.267], [2.663, 5.114, 10.056], [2.709, 7.24, 7.456], [9.38, 0.911, 3.859], [0.747, 10.195, 7.284]]}}, "structure_relaxed_by_dft": {"cubic_cell_side_angstrom": 10.578, "positions_angstrom": {"O": [[0.058, 1.413, 7.651], [8.982, 7.651, 7.176], [3.137, 10.301, 2.117], [5.41, 1.919, 1.0], [6.815, 8.01, 9.254], [4.733, 8.975, 4.375], [5.766, 3.877, 8.935], [9.466, 4.258, 10.324], [2.496, 8.402, 5.805], [9.644, 7.076, 9.996], [2.643, 0.31, 7.462], [5.278, 0.85, 5.894], [3.969, 6.054, 8.84], [3.384, 5.827, 6.188], [3.786, 2.396, 3.581], [7.76, 2.21, 10.478], [2.23, 3.097, 6.106], [0.04, 9.211, 8.79], [7.056, 5.134, 0.411], [5.99, 6.264, 6.61], [8.231, 7.446, 1.778], [5.959, 9.598, 2.172], [10.557, 2.225, 4.721], [5.371, 6.005, 3.746], [1.458, 3.526, 10.069], [2.351, 0.229, 4.69], [4.793, 6.939, 1.166], [8.121, 10.42, 8.383], [2.677, 8.482, 9.039], [7.892, 2.46, 7.766], [0.232, 6.009, 5.582], [8.238, 1.164, 5.583], [8.563, 9.743, 0.334], [6.419, 1.291, 3.394], [5.666, 3.82, 5.888], [1.118, 6.391, 8.324], [8.543, 4.192, 5.25], [1.548, 2.276, 2.156], [3.428, 3.358, 8.388], [1.697, 6.37, 0.587], [2.724, 7.714, 3.161], [10.558, 3.914, 7.442], [0.35, 10.411, 2.845], [4.709, 9.193, 10.551], [5.364, 0.958, 8.728], [8.497, 9.64, 3.604], [2.005, 4.684, 3.508], [6.723, 3.998, 2.886], [10.526, 9.49, 5.583], [8.179, 6.717, 4.533], [7.137, 9.314, 6.0], [9.157, 2.192, 2.292], [8.211, 5.333, 8.093], [0.074, 1.308, 0.096], [0.79, 9.059, 0.829], [4.728, 9.086, 7.464], [4.115, 4.224, 0.772], [0.048, 7.71, 3.308], [10.117, 4.961, 2.196], [2.964, 1.048, 10.197]], "Sn": [[9.568, 8.944, 1.979], [8.887, 5.876, 0.839], [1.53, 2.702, 8.099], [8.839, 8.448, 5.295], [6.828, 5.278, 5.041], [8.714, 8.603, 8.993], [4.71, 4.813, 7.397], [4.577, 2.494, 9.868], [1.912, 2.178, 4.354], [3.826, 10.144, 9.001], [3.806, 10.023, 5.915], [10.574, 3.135, 1.023], [1.533, 0.39, 1.117], [6.895, 0.716, 7.097], [5.594, 5.281, 1.833], [9.375, 2.633, 6.349], [7.232, 2.324, 1.86], [7.732, 3.837, 9.257], [9.992, 5.858, 7.417], [4.248, 8.613, 2.143], [1.038, 7.76, 9.875], [1.365, 9.038, 4.172]], "Zn": [[4.005, 7.069, 4.76], [1.399, 6.283, 2.494], [1.839, 4.947, 5.45], [9.703, 5.385, 4.101], [3.051, 3.698, 2.249], [5.422, 2.4, 4.689], [4.987, 7.337, 9.802], [6.646, 9.363, 0.391], [9.039, 0.869, 9.75], [4.627, 0.916, 2.435], [6.522, 9.924, 4.058], [6.333, 7.995, 7.269], [2.647, 5.112, 10.039], [2.715, 7.245, 7.452], [9.373, 0.904, 3.86], [0.74, 10.182, 7.28]]}}, "run_times": ["r²SCAN response to a field in our DFT code, 4 runs (98 atoms): 26 to 28 s each on one H100."]}